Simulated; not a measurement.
{"formula": "C13H12Br2N2Zn", "space_group": "P-1", "property": "spin–orbit splittings at the band edges", "method": {"name": "r²SCAN with spin–orbit coupling", "program": "dft", "known_error": "In our tests on 11 semiconductors with no atom heavier than tellurium, r²SCAN's split-off energies were typically 5% under the measured ones (in Carrier and Wei, arXiv:cond-mat/0403409), while its gaps are usually too narrow, and its spin splittings have had only one test against measurement (Sakano et al., arXiv:1205.3005)."}, "notes": ["The bands, and so the gap, were made self-consistent with spin–orbit coupling, with no atom moved.", "The crystal has an inversion, which with time reversal keeps every level twofold, so no band's spins are split.", "Coordinates of k are in the reciprocal axes of the conventional cell."], "caution": "The crystal's structure or ground state is in some doubt; see the notes after the results.", "structure": {"cell": {"a": 7.184, "b": 7.645, "c": 13.947, "alpha": 83.8, "beta": 88.67, "gamma": 63.84}, "sites": [["N", "2i", 0.1788, 0.1059, 0.3966], ["N", "2i", 0.2413, 0.0677, 0.2072], ["H", "2i", 0.04, 0.2746, 0.5072], ["H", "2i", 0.0861, 0.4696, 0.1055], ["H", "2i", 0.2314, 1.0077, 0.6368], ["H", "2i", 0.2589, 0.7237, 0.9553], ["H", "2i", 0.2464, 0.7615, 0.1301], ["H", "2i", 0.2541, -0.0125, 0.8365], ["H", "2i", 0.2451, 0.2886, 0.8908], ["H", "2i", 0.2478, 0.4734, 0.0095], ["H", "2i", 0.3574, 0.3525, 0.1241], ["H", "2i", 0.4395, 0.7723, 0.245], ["H", "2i", 0.4545, 0.3614, 0.5854], ["H", "2i", 0.4943, 0.6842, 0.5914], ["Zn", "2i", 0.0536, 0.3084, 0.2783], ["C", "2i", 0.1516, 0.1312, 0.4897], ["C", "2i", 0.2566, 0.8538, 0.9801], ["C", "2i", 0.2524, 0.8742, 0.0775], ["C", "2i", 0.2528, 0.0035, 0.9129], ["C", "2i", 0.2445, 0.046, 0.1081], ["C", "2i", 0.2383, 0.1993, 0.0409], ["C", "2i", 0.2445, 0.1734, 0.9434], ["C", "2i", 0.2329, 0.3823, 0.072], ["C", "2i", 0.2607, 0.9818, 0.5619], ["C", "2i", 0.3174, 0.9313, 0.3708], ["C", "2i", 0.3391, 0.9152, 0.268], ["C", "2i", 0.4051, 0.8016, 0.5361], ["C", "2i", 0.4341, 0.7755, 0.439], ["Br", "2i", 0.1094, 0.5793, 0.3105], ["Br", "2i", 0.2922, 0.6072, 0.765]], "relaxed_in": "r²SCAN+rVV10", "starting_structure": "a measured one from the Crystallography Open Database"}, "values": {"r²SCAN_gap_without_the_coupling_eV": 1.88, "r²SCAN_gap_with_the_coupling_eV": 1.88, "valence_top_at": "zone-boundary point k = (0, 0.5, 0)", "conduction_bottom_at": "zone-boundary point k = (0.5, 0, 0)", "valence_spin_splitting_meV": 0, "valence_spin_splitting_coefficient_α_eV_Å": 0, "conduction_spin_splitting_meV": 0, "conduction_spin_splitting_coefficient_α_eV_Å": 0}, "ground_state": {"method": "r²SCAN+rVV10", "program": "dft", "energy_above_hull_meV_per_atom": 185, "magnetic_order": "none"}, "notes_on_the_results": {"notes": ["Without the coupling, neither edge is a threefold level that lies clear of the other bands, so no split-off energy is given.", "The remaining notes are on the crystal's structure and ground state.", "In our tests on crystals of molecules, so narrow a gap in r²SCAN+rVV10 was typically 25 to 40% narrower than HSE06's, which may itself be too narrow."]}, "run_times": {"this_property": ["r²SCAN single point, 2 runs (60 atoms): 7 s (18 k-points) and 21 s (72 k-points) on 16 vCPUs.", "r²SCAN single point with band energies, 4 runs (60 atoms, 18 k-points): from 12 s (bands at 15 k-points) to 28 s (bands at 37 k-points) on 16 vCPUs, summing to 70 s.", "r²SCAN+SOC single point with band energies (60 atoms, 18 k-points, with a search for the band edges over many further k-points): 45 s on 16 vCPUs (Intel Xeon).", "Together these used 38 vCPU-minutes."]}}